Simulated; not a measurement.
{"formula": "MgIn", "space_group": "Pmma", "property": "Bader charges", "method": {"name": "r²SCAN, with Bader's analysis of the density", "program": "our DFT code", "known_error": "In our tests on over 100 crystals, our DFT code's and VASP's mean charges of an element differed by 0.01 e in the median, and by about 0.3 e at most, in perchlorates, where our DFT code's match a calculation with all the electrons."}, "notes": ["A Bader charge is not an oxidation state: in a salt it's usually smaller, and in an alloy it also counts how the atoms share the space.", "Our own script averages the atoms' charges, and gives any maximum of the density on a bond between two like atoms of a non-metal or metalloid to those atoms.", "Electrons between the atoms, as in an electride, count as an atom's unless the density has a maximum there."], "caution": "The crystal's structure or ground state is in some doubt; see the notes after the results.", "values": {"mean_charges_e": {"Mg": 1.43, "In": -1.43}, "mean_basin_volumes_Å3": {"Mg": 8.2, "In": 37.5}}, "structure": {"cell": {"a": 5.268, "b": 3.264, "c": 5.312}, "sites": [["Mg", "2e", 0.25, 0, 0.184], ["In", "2f", 0.25, 0.5, 0.6872]], "relaxed_in": "r²SCAN", "starting_structure": "a calculated one from the Materials Project"}, "ground_state": {"method": "r²SCAN", "program": "our DFT code", "energy_above_hull_meV_per_atom": 21, "magnetic_order": "none"}, "notes_on_the_results": {"notes": ["The remaining notes are on the crystal's structure and ground state.", "The crystal lies 21 meV per atom above another structure of this formula, a measured one (COD 1538230) in space group P4/mmm."]}, "run_times": {"this_property": ["Our DFT code, r²SCAN single point with Bader charges (4 atoms, 2,268 k-points): 29 s on 4 vCPUs (Intel Xeon)."]}}